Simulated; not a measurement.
{"material": "amorphous Zn₄₉Ga₃₄In₁₇ oxide", "family": "amorphous oxide semiconductors", "design": {"base": "Zn", "second": "Ga", "second_percent": 34, "third": "In", "third_percent": 17, "fourth": null, "fourth_percent": 0}, "nominal_atomic_percent": {"Ga": 15.08, "In": 7.54, "O": 55.65, "Zn": 21.73}, "method": "The learned potential PET-MAD-S 1.6 cooled 6 melts of about 99 atoms (starting temperature 2800 to 3300 K) at 62 to 73 K/ps, with its pressure corrected to DFT's, to 45% of their starting temperature, and then to 300 K in a few ps. r²SCAN+rVV10 then relaxed each glass's atoms and volume at 0 K. Springs kept the hot anions from pairing. So fast a quench leaves more disorder than a real glass has, and the composition may really crystallise or unmix. VASP then calculated the cells in r²SCAN+rVV10 at one k-point, without spin. A cell counts as relaxed if no force is over 0.15 eV/Å. A learned potential proposes how the ions follow a strain or a field, and directions in which it slides are pinned. That can leave one cell's modulus a fifth too high. The moduli are Voigt's averages, an upper bound. Neighbours are counted within 1.32 times the cation's usual distance to its three nearest anions, and their means are over the cations. The mean bond length averages each kind of bond's median. The formation energy is from the elements' crystals and molecules, whose runs had their own cutoff and k-meshes, with no correction. The electrons' responses are plain r²SCAN's. ε∞ is from our DFT code, by perturbation theory on a 3×3×3 mesh, with the cells as VASP had relaxed them. The ions' part of κ is VASP's, with Born charges from a finite field at one k-point. The spectrum is VASP's, of independent electrons on a 3×3×3 mesh, with the empty bands raised by HSE06's shift. Tauc's line is fitted where α is 30,000 to 200,000 per cm, and no gap is given where it ends well below the cells' lowest transitions. The index is at 633 nm, from our DFT code's ε∞, with that spectrum's dispersion.", "check_against_measurements": {"summary": "Against measurements on dense films and bulk glasses of oxides and oxynitrides, this method's mean error, and its root-mean-square error in a change, were: density 1% low and 5% (45 cases); Young's modulus 18% low and 21% (29 cases); index 1% high and 3% (34 cases); dielectric constant κ 3% low and 37% (76 cases); Tauc gap 13% low and 23% (31 cases, and 1 with no value). Over amorphous materials of all sorts, they were 1% high and 2% for 50 bond lengths, and 1% high and 13% for 53 coordination numbers. No formation energy or thermal conductivity was compared. Those cases had ε∞ from VASP's finite field at one k-point, so the index and κ with our DFT code's ε∞ haven't been compared with measurements.", "properties": {"density": {"bar": "met", "least_change_taken_as_resolved": "12%"}, "Young's modulus": {"bar": "missed, with an error in a change of 21% (23% among films), against a bar of 11% and 64% for predicting no change", "least_change_taken_as_resolved": "26%"}, "refractive index": {"bar": "missed, with an error in a change of 4.1% among films, against a bar of 3.5% and 19% for predicting no change", "least_change_taken_as_resolved": "7%"}, "dielectric constant κ": {"bar": "missed, with an error in a change of 37% (45% among films), against a bar of 15% and 90% for predicting no change", "least_change_taken_as_resolved": "57%"}, "mean bond length": {"bar": "missed, with an error in a change of 2.7% among films, against a bar of 2% and 22% for predicting no change", "least_change_taken_as_resolved": "4%"}, "mean coordination number": {"bar": "missed, with an error in a change of 13% (15% among films), against a bar of 10% and 69% for predicting no change", "least_change_taken_as_resolved": "17%"}}}, "density_g_per_cm3": {"mean": 5.663, "standard_error": 0.037, "cells": 6}, "youngs_modulus_gpa": {"mean": 99.981, "standard_error": 3.116, "cells": 6}, "refractive_index": {"mean": 2.052, "standard_error": 0.009, "cells": 4}, "static_dielectric_constant": {"mean": 13.8, "standard_error": 1.335, "cells": 4}, "mean_coordination": {"mean": 4.567, "standard_error": 0.035, "cells": 6}, "mean_bond_length_angstrom": {"mean": 1.994, "standard_error": 0.003, "cells": 6}, "formation_energy_ev_per_atom": {"mean": -1.756, "standard_error": 0.003, "cells": 6}, "reuss_lower_bound_on_youngs_modulus_gpa": 93.399, "neighbours": {"Ga": {"O": {"number": 4.337, "median_distance_angstrom": 1.876}}, "In": {"O": {"number": 5.578, "median_distance_angstrom": 2.165}}, "O": {"Ga": {"number": 1.17, "median_distance_angstrom": 1.876}, "In": {"number": 0.761, "median_distance_angstrom": 2.165}, "Zn": {"number": 1.709, "median_distance_angstrom": 1.999}}, "Zn": {"O": {"number": 4.372, "median_distance_angstrom": 1.999}}}, "notes_on_the_results": {"remarks": ["HSE06's highest filled and lowest empty levels at Γ, which may be a defect's, lie 2.73, 2.41, 2.37, 2.77 eV apart in the cells. It puts the six levels on each side of the gap 1.24 eV further apart, on average, than r²SCAN does.", "No Tauc gap is given, since the fitted line ends below the cells' lowest transitions.", "The cells' own indices are 2.056, 2.072, 2.054, 2.026, and those cells' mean density is 5.701 g/cm³."]}, "run_times": ["r²SCAN response to a field in our DFT code, 4 runs (97 to 104 atoms): 26 to 30 s each on one H100."]}